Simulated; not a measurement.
{"formula": "YSbAs2", "space_group": "Pm", "property": "relaxed structure and formation energy", "method": {"name": "r²SCAN+rVV10", "program": "dft"}, "notes": ["A learned potential took the relaxation's first steps, and DFT finished it. No distortion of lower symmetry was looked for, except any that an order of spins or orbitals brings, so the crystal may be unstable against one.", "The values with spin–orbit coupling rest on a further run, with no atom moved. All the others leave it out.", "The hull is built from a list of measured and predicted phases of these elements, in the same method. Most of those were relaxed by a learned potential and then loosely by DFT, which in a few left the potential's cell as it was.", "In our tests the cohesive energies of 22 transition metals missed by 0.4 eV per atom on average, and a compound carries its elements' errors in proportion.", "The states at the Fermi level are averaged over about 0.1 eV.", "A label such as As1 counts that element's sites, in the structure's order.", "The formation energy is relative to hcp Y (ferromagnetic in r²SCAN+rVV10, unlike the real metal; the moments lower that metal by about 40 meV per Y atom), rhombohedral Sb and grey As.", "Our list of phases has no other structure of this formula, so none was compared."], "structure": {"cell": {"a": 4.19, "b": 4.089, "c": 5.928, "beta": 92.33}, "sites": [["Y", "1a", 0, 0, 0], ["Sb", "1b", 0.3947, 0.5, 0.5608], ["As", "1a", 0.9677, 0, 0.5072], ["As", "1b", 0.4931, 0.5, 0.0139]], "relaxed_in": "r²SCAN+rVV10", "before_relaxation": {"source": "a calculated one from the Alexandria database", "space_group": "Pm", "cell": {"a": 4.22, "b": 4.114, "c": 5.974, "beta": 92.55}, "sites": [["Y", "1a", 0, 0, 0], ["Sb", "1b", 0.3886, 0.5, 0.5659], ["As", "1a", 0.9577, 0, 0.508], ["As", "1b", 0.4932, 0.5, 0.0216]]}}, "values": {"formation_energy_eV_per_atom": -0.848, "energy_above_hull_meV_per_atom": 73, "cohesive_energy_eV_per_atom": 4.16, "band_gap_eV": 0.0, "states_at_fermi_level_per_eV_per_atom": 0.04, "unenhanced_sommerfeld_coefficient_mJ_per_K2_per_mol_of_atoms": 0.1, "density_g_per_cm3": 5.9, "volume_Å3_per_atom": 25.37, "magnetic_order": "none", "formation_energy_with_spin_orbit_eV_per_atom": -0.846, "band_gap_with_spin_orbit_eV": 0.0, "states_at_fermi_level_with_spin_orbit_per_eV_per_atom": 0.04, "dimensions_of_bonding": 3, "is_polar": true, "nearest_neighbours_Å": {"Sb–As": 2.7, "Y–As": 2.91}, "neighbours": {"Y": "6 As at 2.91 to 3.02 Å [YAs₆ octahedron, angles 85 to 92°]", "Sb": "6 As (3 at 2.70 to 2.73 and 3 at 3.18 to 3.28 Å)", "As1": "4 Sb (2 at 2.73 and 2 at 3.18 Å) and 2 Y at 2.92 and 3.02 Å", "As2": "2 Sb at 2.70 and 3.28 Å and 4 Y (2 at 2.91 and 2 at 2.95 Å)"}, "shortest_distances_of_other_pairs_Å": {"Y–Sb": 3.75}, "lowest_mixture_of_other_formulas": [{"formula": "SbAs", "space_group": "R3m", "share_of_atoms": 0.5, "formation_energy_eV_per_atom": -0.011, "structure_is_from": "the Materials Project"}, {"formula": "YAs", "space_group": "Fm-3m", "share_of_atoms": 0.5, "formation_energy_eV_per_atom": -1.831, "structure_is_from": "the Materials Project"}], "energy_above_that_mixture_meV_per_atom": 73}, "notes_on_the_results": {"notes": ["Through its 6 As, Y shares edges with 4 Y and 8 Sb, and corners with 6 Y (Y–As–Y 175 to 177°). Through its 6 As, Sb shares edges with 8 Y and 4 Sb, and corners with 6 Sb (Sb–As–Sb 164 to 165°).", "No moments survive from a start with parallel spins.", "It has no gap, as the valence and conduction bands overlap, by at least 0.39 eV.", "With spin–orbit coupling it has no gap, as the valence and conduction bands overlap by at least 0.45 eV. Without it there is none, as they overlap by at least 0.39 eV. The two overlaps come from different k-points, so a change in them needn't all be the coupling's."], "on_the_method": {"known_error": "On compounds with a large volume per atom in our tests, it missed measured formation enthalpies by 0.06 eV per atom and volumes by 1.7% on average. Its competing phases and elements may have used any of our builds. Put on one zero, their energies agreed within 0.13 meV per atom in nine of ten, but about one magnetic run in fifty ended in another state."}}, "run_times": {"relaxation_and_ground_state": ["The learned potential PET-MAD, first guess at the structure, which DFT may not use (4 atoms): 14 s on 4 vCPUs (AMD EPYC).", "r²SCAN+rVV10 single point, 4 runs (4 atoms): from 9 s (336 k-points, light settings) to 19 s (480 k-points) on 4 vCPUs (AMD EPYC), summing to 55 s.", "r²SCAN+rVV10 relaxation (4 atoms, 200 k-points, 7 steps): 21 s on 4 vCPUs (AMD EPYC).", "r²SCAN+rVV10 relaxation (4 atoms, 2,112 k-points, 7 steps): 38 s on 16 vCPUs (AMD EPYC).", "r²SCAN+rVV10 single point with band energies, 2 runs (4 atoms, 420 k-points): 12 s (bands at 570 k-points) and 23 s (bands at 2,054 k-points) on 16 vCPUs (AMD EPYC).", "r²SCAN+rVV10 single point with band energies, 2 runs (4 atoms, 420 k-points): 14 s (bands at 11 k-points) and 14 s (bands at 8 k-points) on 4 vCPUs (AMD EPYC).", "r²SCAN+rVV10 single point with density of states (4 atoms, 1,440 k-points): 18 s on 16 vCPUs (AMD EPYC).", "r²SCAN+rVV10+SOC single point with density of states (4 atoms, 1,440 k-points): 53 s on 16 vCPUs (AMD EPYC).", "r²SCAN+rVV10+SOC single point with band energies (4 atoms, 1,440 k-points, bands at 13 k-points): 34 s on 16 vCPUs (AMD EPYC).", "Together these used 55 vCPU-minutes."]}}